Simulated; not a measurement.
{"formula": "Ta5CrFe4", "space_group": "P4/mmm", "property": "magnetocrystalline anisotropy and orbital moments", "method": {"name": "r²SCAN with spin–orbit coupling, in the projected form, by second variation, summed by tetrahedra", "program": "dft", "known_error": "On 20 ferromagnetic metals in our tests, given their measured structures and orders, it had the measured easy direction for 16 and the anisotropy constant within a factor of two for 10, but another order can reverse its sign. r²SCAN has no unique form for spins that can tilt. On 60 random magnets with small cells, in the DFT code but with smearing, older PAW data and coarser k-meshes, the spin–orbit part in its multicollinear form, which we trust less, differed from the projected form's by a median of 21%, and had the other sign for 6. In the projected form, second variation came within 10% of self-consistent runs for 56 of the 58 of those that had both."}, "notes": ["The anisotropy field is 2K/M, the magnetic hardness is √(K/μ₀M²), and the bound on the energy product is for a coercivity as large as that field.", "With so heavy an element, second variation can be a third off a self-consistent result.", "The anisotropy is for 0 K, and includes the dipolar energy. We haven't tested the orbital moments against measurements.", "The remaining notes are on the crystal's structure and ground state.", "r²SCAN puts the magnetic metals Cr, Fe and Co too low in energy beside many of their compounds, so one that has been made can seem unstable, most of all where that element is among its competing phases.", "r²SCAN can give a metal moments that are too large, or that the real one lacks, and can choose the wrong order."], "structure": {"cell": {"a": 3.063, "c": 15.338}, "sites": [["Ta", "1a", 0, 0, 0], ["Ta", "2g", 0, 0, 0.2001], ["Ta", "2g", 0, 0, 0.4002], ["Cr", "1d", 0.5, 0.5, 0.5], ["Fe", "2h", 0.5, 0.5, 0.1004], ["Fe", "2h", 0.5, 0.5, 0.299]], "relaxed_in": "r²SCAN", "starting_structure": "a calculated one from the Alexandria database"}, "values": {"anisotropy_constant_MJ_per_m3": 0.82, "anisotropy_energy_meV_per_magnetic_atom": 0.15, "easy_axis": "c", "direction_is_clear_of_the_k_point_error": true, "anisotropy_field_T": 8.0, "magnetic_hardness_parameter": 3.92, "bound_on_the_energy_product_kJ_per_m3": 13, "spin_magnetisation_T": 0.26, "orbital_moments_μB": {"spins along c": {"Ta1": -0.003, "Ta2": -0.005, "Ta3": 0.01, "Cr": -0.031, "Fe1": 0.047, "Fe2": 0.036}, "spins along [110]": {"Ta1": -0.006, "Ta2": -0.005, "Ta3": 0.001, "Cr": -0.031, "Fe1": 0.044, "Fe2": 0.033}}}, "ground_state": {"method": "r²SCAN", "program": "dft", "energy_above_hull_meV_per_atom": 49, "magnetic_order": "ferrimagnetic"}, "notes_on_the_results": {"notes": ["In the calculated order, spins are parallel out to 3.06 Å, and opposed in all of the Cr–Fe2 pairs at 3.08 Å and in none of the Fe1–Fe2 pairs at 4.32 Å. An element's sites are numbered as they come in the structure. The real crystal's pattern can be another.", "Spin–orbit coupling is added to the collinear state by second variation. In r²SCAN the spin moments within atomic spheres are Ta1 −0.32, Ta2 −0.31, Ta3 −0.05, Cr −0.72, Fe1 1.62, Fe2 1.46 μB. The magnetic atoms are taken to be those of Cr, Fe1 and Fe2.", "The easy axis is c. Spins at right angles to it, along [110], cost 0.147 meV per magnetic atom more, so K = 0.82 MJ/m³, to within about 0.13 from the k-points and how they are summed.", "In meV per magnetic atom, the energy along [110] less that along c is made of +0.143 from spin–orbit coupling in second variation with smearing, +0.011 from removing the smearing and −0.006 from the dipolar fields between the atoms (without a sample's shape). Half the change in each element's spin–orbit energy is Ta +0.221, Cr −0.018, Fe −0.005. That splits what two elements cause together equally between them, and would add up to the first part if second order were exact. Here the shares add up to +0.198, which is far from it, so they are at best a rough guide to which element causes the anisotropy.", "Orbital moments are means over a site's atoms, projected on orthogonalised (Löwdin) atomic orbitals, in second variation, and positive where parallel to the atom's spin.", "The dipolar part is summed over the spin density of the run without spin–orbit coupling. It leaves out each atom's field on itself, taking an atom to be all the points that lie nearest to it.", "In its projected form, r²SCAN sees the spin density only along the direction that is being tested, so a tilt of the spins away from that direction has no exchange field.", "The finest k-mesh has 7,776 points. The directions' energies are summed on it by tetrahedra, which have no smearing but converge more slowly with the k-mesh. The density, the spin and orbital moments and the elements' shares have a Gaussian smearing of 0.1 eV. The PAW data and the cutoff, of 561 eV, are the defaults of the DFT code."]}, "run_times": {"this_property": ["r²SCAN single point (10 atoms, 288 k-points, spin-polarised): 86 s on 4 vCPUs (Intel Xeon).", "NumPy and SciPy, dipolar sum over the spin density: 9 s on 4 vCPUs (Intel Xeon).", "r²SCAN single point with force-theorem magnetic anisotropy, continued from the converged state, 2 runs (10 atoms, 288 k-points, spin-polarised): 11 min (2,304-point k-mesh for the non-self-consistent bands) and 26 min (7,776-point k-mesh for the non-self-consistent bands) on 4 vCPUs (Intel Xeon).", "Together these used 2.6 vCPU-hours."]}}